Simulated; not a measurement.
{"material": "amorphous SiO₂/largely crystalline HfO₂ with an oxide layer of 50% La and 50% Pr", "family": "dipole layers between amorphous silica and largely crystalline hafnia", "design": {"dopant": "Pr", "codopant": "La", "share": 50}, "added_cations_1e14_per_cm2": {"La": 3.63, "Pr": 3.63}, "method": "Learned potentials made this structure. NEP89 quenched the two films, and PET-MAD relaxed them, and then, with every mass set to 25 u, melted the middle of the stack at 5000 K, held it at 3200 K for 4.5 ps, cooled it to 1400 K in 9 ps and then to 100 K, and relaxed it. r²SCAN in our DFT code at 500 eV (PAW, Γ point, dipole correction) then relaxed it for up to 12 steps, towards 0.12 eV/Å. Atoms tagged 0 stayed where the potentials put them, and those tagged 2 moved as one body. The undoped stacks' and crystalline oxides' values were calculated beforehand in our DFT code, with the same PAW files. A threshold shift is the vacuum step of a blank, which is the same stack with a layer of HfO₂, less this stack's. The learned potential is poor for open 4f shells, so it melted La in place of Pr, and only the DFT relaxation tells the two apart. There Pr is trivalent, with its 4f electrons held in the core, so their levels are left out of the gap.", "check_against_measurements": "This method missed its check: for six elements, differences between mean shifts were 0.32 V off, where 0.25 was allowed and predicting no change gives 0.44. That supports a large change's direction, and not its size. The other quantities are unchecked. No measured shift was compared for Pr.", "limits": "There is no silicon channel, gate metal or fixed charge, and the layer was put at the interface by hand. The potentials have no explicit long-range electrostatics. PET-MAD's energies favour large dipoles more than r²SCAN's do, so it probably exaggerates differences between layers. The slab's free faces can set its gap. The melt's height is fixed by an assumed volume for each oxide, which the added thickness mostly repeats.", "note": "This is one small glass. Its step scatters from glass to glass by 0.6 to 1.2 V, depending on the layer, so only the mean of many is a prediction. A state's shares are as our DFT code divides it among the atoms, and another division would give other shares.", "caution": "Some of these results are doubtful; see the notes after them.", "zero_of_the_shifts": "The blank only adds HfO₂ to HfO₂, which should shift nothing, yet its vacuum step lies 0.26 ± 0.05 V from that of the stack with no layer, for an unknown cause. So the zero of these shifts is unsure by about that much, and those from the blank were mostly more negative than the measured ones.", "threshold_shift_of_all_cells_V": {"mean": -0.665, "standard_error": 0.074, "cells": 126, "mean_from_the_stack_with_no_layer": -0.4}, "r2SCAN": {"vacuum_step_hafnia_less_silica_eV": 0.283, "slab_gap_eV": 3.806, "highest_filled_state_shares": {"Si": 0.0, "O": 0.95, "Hf": 0.05, "La": 0.0, "Pr": 0.0}, "lowest_empty_state_shares": {"Si": 0.2, "O": 0.64, "Hf": 0.03, "La": 0.11, "Pr": 0.02}, "threshold_shift_V": -2.2, "largest_force_left_eV_per_angstrom": 0.106, "dopants": {"La": {"effective_coordination_number": 4.71, "oxygen_bond_angstrom": 2.406, "share_of_its_oxygens_on_Si": 0.48, "share_of_its_oxygens_on_Hf": 0.62}, "Pr": {"effective_coordination_number": 5.58, "oxygen_bond_angstrom": 2.442, "share_of_its_oxygens_on_Si": 0.39, "share_of_its_oxygens_on_Hf": 0.56}}, "Si_O_Si_bridges": 40, "oxygens_on_one_Si": 16, "O_O_bonds": 0}, "structure_from_the_learned_potentials": {"cell_angstrom": [10.5, 10.5, 29.0], "elements": "Si Si O O Si O Si O O O O O Si O O O Si O O O O Si O O Si O O O O O Si O O O O O O Si O O Si O O O Si O O O O O O Si O Si O O O Si O Si Si O Si Si Si Si Si O Si O Si O O O O Hf O Hf O O Hf O O Hf Hf Hf O Hf Hf O Hf O O O O O O O O Hf Hf O O O Hf Hf O Hf O O O O O Hf O O Hf Hf O O O Hf O O O O O Hf O O O Hf Hf O O O O Hf Hf Hf O O O O O La O O Pr O Pr O O Pr O O La Pr La O O O La O", "tags": "11101100101010010100111100111001100011101110011100100000011110100000011022212222111112112111122221212221221222112112221111211121112221221121212111111111111111111111", "positions_angstrom": [[1.678, 1.761, 14.138], [4.625, 8.987, 16.676], [9.566, 7.837, 9.618], [8.092, 8.083, 7.49], [8.95, 4.751, 9.687], [8.797, 5.588, 11.055], [3.524, 4.917, 7.515], [3.116, 3.634, 6.571], [1.505, 9.13, 9.236], [4.098, 6.416, 5.023], [0.005, 4.382, 9.415], [0.769, 2.7, 5.594], [0.593, 8.104, 10.094], [2.774, 8.664, 5.993], [2.64, 6.227, 7.156], [7.734, 1.102, 9.258], [5.498, 5.743, 5.655], [0.198, 7.904, 14.097], [1.29, 6.825, 5.067], [4.812, 10.078, 5.587], [3.605, 10.081, 10.702], [2.882, 6.333, 10.09], [0.925, 1.841, 15.579], [10.205, 1.822, 9.873], [6.309, 0.128, 5.781], [5.06, 5.32, 7.162], [6.591, 8.44, 13.896], [6.289, 7.018, 11.683], [3.458, 5.018, 9.175], [6.863, 2.955, 7.225], [2.055, 2.389, 6.55], [5.371, 2.256, 9.184], [3.224, 5.914, 11.617], [10.346, 6.828, 7.408], [1.585, 2.335, 8.108], [8.13, 5.674, 8.503], [0.594, 8.676, 11.601], [8.638, 1.863, 10.301], [2.065, 3.412, 11.163], [6.619, 6.899, 5.599], [10.072, 8.705, 12.848], [8.625, 8.314, 12.273], [3.66, 7.682, 9.543], [3.594, 10.123, 8.022], [2.75, 7.057, 5.762], [8.081, 3.421, 10.025], [0.412, 1.976, 13.053], [5.171, 3.716, 12.028], [6.418, 1.572, 5.022], [9.166, 7.465, 5.167], [9.901, 10.18, 13.498], [3.431, 10.082, 6.416], [10.021, 4.987, 5.657], [7.791, 7.989, 5.882], [2.642, 0.963, 6.052], [6.151, 4.342, 5.048], [6.517, 0.387, 7.366], [8.885, 5.047, 12.631], [1.303, 6.64, 10.029], [3.146, 9.285, 9.392], [0.23, 2.877, 8.786], [9.66, 3.036, 7.577], [9.481, 1.212, 13.138], [9.029, 7.041, 8.329], [10.364, 6.546, 5.797], [6.956, 3.012, 5.591], [6.589, 1.735, 8.252], [8.534, 3.008, 5.195], [9.867, 3.431, 6.002], [5.217, 10.135, 15.696], [7.32, 7.492, 12.813], [7.341, 9.453, 5.329], [5.95, 7.42, 23.972], [8.342, 9.169, 21.965], [3.142, 0.419, 23.919], [10.403, 6.193, 15.267], [5.621, 2.17, 22.161], [9.759, 0.416, 22.45], [5.949, 0.42, 23.972], [3.093, 9.171, 21.962], [8.475, 5.43, 19.874], [3.553, 5.712, 17.822], [0.898, 7.22, 16.662], [9.501, 2.421, 16.097], [3.599, 2.246, 19.777], [7.094, 9.169, 23.549], [2.016, 5.544, 14.706], [0.428, 2.397, 19.81], [4.508, 7.42, 22.445], [4.325, 0.247, 20.303], [2.709, 9.468, 19.698], [4.839, 2.21, 18.238], [9.842, 2.111, 18.103], [5.621, 5.669, 22.16], [3.092, 2.171, 21.963], [0.7, 0.416, 23.975], [3.092, 5.673, 21.963], [6.966, 6.543, 19.16], [8.39, 3.921, 23.924], [6.764, 2.25, 18.241], [1.846, 5.667, 23.55], [5.95, 3.921, 23.974], [0.37, 9.168, 22.162], [5.186, 1.087, 12.904], [7.095, 5.669, 23.55], [1.845, 2.168, 23.55], [9.632, 4.356, 15.712], [7.094, 2.169, 23.55], [0.7, 3.918, 23.978], [3.141, 3.92, 23.918], [9.798, 3.918, 20.393], [4.424, 7.45, 20.27], [8.342, 2.171, 21.966], [1.972, 4.556, 12.681], [9.586, 7.182, 20.371], [3.142, 7.42, 23.921], [9.758, 7.417, 22.45], [4.509, 3.921, 22.446], [1.981, 0.913, 19.608], [9.908, 0.617, 20.332], [5.248, 5.168, 15.444], [0.045, 7.435, 18.619], [0.37, 5.668, 22.163], [1.871, 7.359, 19.613], [9.492, 5.763, 18.173], [7.377, 2.69, 16.425], [0.369, 2.168, 22.165], [3.552, 6.009, 15.905], [4.373, 4.075, 20.355], [8.784, 8.622, 18.293], [0.702, 7.418, 23.975], [1.847, 9.166, 23.549], [9.758, 3.917, 22.451], [2.688, 2.976, 13.774], [8.391, 7.42, 23.925], [8.391, 0.418, 23.923], [7.422, 0.373, 18.587], [3.312, 5.821, 19.784], [4.509, 0.421, 22.447], [9.462, 10.477, 18.514], [5.62, 9.17, 22.159], [9.586, 0.075, 16.439], [8.342, 5.672, 21.965], [8.592, 1.248, 11.777], [5.932, 8.186, 17.243], [1.215, 9.561, 15.957], [3.592, 9.412, 17.868], [2.369, 0.285, 14.104], [7.212, 5.653, 16.936], [0.828, 9.435, 18.389], [3.876, 1.973, 10.971], [3.702, 8.037, 15.651], [7.356, 3.965, 18.933], [6.212, 2.878, 13.96], [2.023, 3.543, 19.438], [8.068, 6.173, 13.484], [5.845, 5.087, 10.602], [7.664, 9.251, 15.878], [6.61, 8.647, 19.689], [8.561, 1.655, 14.382], [10.467, 5.115, 13.055], [8.033, 3.727, 12.774], [4.474, 9.623, 13.38], [8.654, 7.122, 15.853]]}, "structure_after_r2SCAN": {"cell_angstrom": [10.5, 10.5, 29.0], "elements": "Si Si O O Si O Si O O O O O Si O O O Si O O O O Si O O Si O O O O O Si O O O O O O Si O O Si O O O Si O O O O O O Si O Si O O O Si O Si Si O Si Si Si Si Si O Si O Si O O O O Hf O Hf O O Hf O O Hf Hf Hf O Hf Hf O Hf O O O O O O O O Hf Hf O O O Hf Hf O Hf O O O O O Hf O O Hf Hf O O O Hf O O O O O Hf O O O Hf Hf O O O O Hf Hf Hf O O O O O La O O Pr O Pr O O Pr O O La Pr La O O O La O", "tags": "11101100101010010100111100111001100011101110011100100000011110100000011022212222111112112111122221212221221222112112221111211121112221221121212111111111111111111111", "positions_angstrom": [[1.627, 1.664, 14.042], [4.541, 8.864, 16.543], [9.577, 7.846, 9.6], [8.092, 8.083, 7.49], [8.931, 4.735, 9.668], [8.731, 5.571, 11.024], [3.524, 4.917, 7.515], [3.116, 3.634, 6.571], [1.517, 9.128, 9.203], [4.098, 6.416, 5.023], [-0.006, 4.392, 9.408], [0.769, 2.7, 5.594], [0.604, 8.108, 10.065], [2.774, 8.664, 5.993], [2.64, 6.227, 7.156], [7.752, 1.082, 9.21], [5.498, 5.743, 5.655], [0.202, 7.797, 14.003], [1.29, 6.825, 5.067], [4.812, 10.078, 5.587], [3.609, 10.06, 10.707], [2.882, 6.331, 10.08], [0.869, 1.793, 15.476], [10.211, 1.812, 9.86], [6.309, 0.128, 5.781], [5.06, 5.32, 7.162], [6.617, 8.438, 13.835], [6.252, 7.003, 11.668], [3.454, 5.02, 9.161], [6.863, 2.955, 7.225], [2.055, 2.389, 6.55], [5.371, 2.237, 9.188], [3.194, 5.9, 11.602], [10.346, 6.828, 7.408], [1.585, 2.335, 8.108], [8.13, 5.674, 8.503], [0.605, 8.69, 11.566], [8.641, 1.833, 10.271], [2.058, 3.376, 11.059], [6.619, 6.899, 5.599], [10.055, 8.632, 12.792], [8.636, 8.21, 12.175], [3.664, 7.677, 9.532], [3.594, 10.123, 8.022], [2.75, 7.057, 5.762], [8.09, 3.388, 9.984], [0.366, 1.844, 12.949], [5.09, 3.73, 12.028], [6.418, 1.572, 5.022], [9.166, 7.465, 5.167], [9.815, 10.079, 13.477], [3.431, 10.082, 6.416], [10.021, 4.987, 5.657], [7.791, 7.989, 5.882], [2.642, 0.963, 6.052], [6.151, 4.342, 5.048], [6.517, 0.387, 7.366], [8.831, 4.989, 12.583], [1.306, 6.642, 9.995], [3.153, 9.276, 9.39], [0.24, 2.886, 8.799], [9.66, 3.036, 7.577], [9.423, 1.11, 13.083], [9.029, 7.041, 8.329], [10.364, 6.546, 5.797], [6.956, 3.012, 5.591], [6.589, 1.735, 8.252], [8.534, 3.008, 5.195], [9.867, 3.431, 6.002], [5.17, 10.047, 15.632], [7.319, 7.455, 12.772], [7.341, 9.453, 5.329], [5.787, 7.356, 23.837], [8.179, 9.105, 21.83], [2.98, 0.355, 23.785], [10.32, 6.138, 15.213], [5.458, 2.106, 22.026], [9.596, 0.352, 22.315], [5.786, 0.356, 23.838], [2.93, 9.107, 21.828], [8.353, 5.35, 19.746], [3.484, 5.652, 17.68], [0.827, 7.161, 16.584], [9.451, 2.367, 16.0], [3.468, 2.177, 19.625], [6.931, 9.105, 23.415], [1.977, 5.425, 14.627], [0.311, 2.318, 19.723], [4.345, 7.356, 22.311], [4.213, 0.168, 20.151], [2.605, 9.383, 19.575], [4.698, 2.159, 18.068], [9.769, 2.04, 17.991], [5.458, 5.605, 22.025], [2.929, 2.107, 21.828], [0.538, 0.352, 23.841], [2.929, 5.609, 21.828], [6.847, 6.468, 19.04], [8.228, 3.857, 23.789], [6.621, 2.195, 18.062], [1.683, 5.603, 23.416], [5.787, 3.857, 23.839], [0.208, 9.104, 22.028], [5.156, 1.07, 12.894], [6.932, 5.605, 23.416], [1.682, 2.103, 23.415], [9.564, 4.288, 15.604], [6.932, 2.105, 23.416], [0.537, 3.854, 23.843], [2.978, 3.856, 23.784], [9.658, 3.837, 20.261], [4.292, 7.414, 20.128], [8.179, 2.107, 21.831], [1.925, 4.484, 12.604], [9.427, 7.122, 20.241], [2.979, 7.356, 23.787], [9.595, 7.353, 22.316], [4.346, 3.857, 22.311], [1.862, 0.82, 19.498], [9.76, 0.542, 20.21], [5.225, 5.005, 15.302], [-0.08, 7.37, 18.514], [0.207, 5.604, 22.029], [1.744, 7.263, 19.494], [9.394, 5.689, 18.056], [7.27, 2.671, 16.271], [0.206, 2.104, 22.03], [3.534, 5.888, 15.764], [4.23, 4.003, 20.216], [8.662, 8.571, 18.162], [0.539, 7.353, 23.84], [1.684, 9.102, 23.414], [9.595, 3.853, 22.316], [2.636, 2.864, 13.638], [8.228, 7.356, 23.79], [8.228, 0.354, 23.788], [7.311, 0.311, 18.345], [3.214, 5.773, 19.644], [4.346, 0.357, 22.312], [9.371, 10.425, 18.383], [5.457, 9.106, 22.025], [9.533, 0.01, 16.321], [8.179, 5.608, 21.83], [8.554, 1.159, 11.715], [5.829, 8.044, 17.122], [1.179, 9.477, 15.889], [3.451, 9.289, 17.686], [2.321, 0.184, 14.029], [7.125, 5.596, 16.834], [0.713, 9.36, 18.301], [3.907, 1.943, 11.014], [3.675, 7.921, 15.465], [7.242, 3.902, 18.752], [6.171, 2.889, 13.968], [1.889, 3.445, 19.282], [8.036, 6.121, 13.452], [5.835, 5.071, 10.625], [7.589, 9.201, 15.871], [6.53, 8.585, 19.593], [8.501, 1.608, 14.298], [10.418, 5.009, 12.958], [7.946, 3.69, 12.691], [4.473, 9.57, 13.302], [8.603, 7.08, 15.778]]}, "notes_on_the_results": {"known_limit": "Where our DFT code holds a lanthanide's 4f shell in the core, it uses pslibrary's PAW files with an added f projector. That projector was set by agreement with VASP, so a repeat in VASP isn't wholly independent. "}, "run_times": ["melt and quench of 2 cells with the learned potential PET-MAD, 64 runs (164 atoms): 2,612 to 6,873 s each on 4 vCPUs (AMD EPYC, Intel Xeon).", "r²SCAN relaxation in our DFT code, 126 runs (164 atoms): 172 to 1,145 s each on 16 vCPUs (AMD EPYC, Intel Xeon).", "HSE06 single point in our DFT code, 4 runs (164 atoms): 485 to 807 s each on 16 vCPUs (AMD EPYC, Intel Xeon)."]}